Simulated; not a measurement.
{"material": "amorphous SiO₂/largely crystalline HfO₂ with an oxide layer of 50% Al and 50% Mg, at 3.6×10¹⁴ cations/cm²", "family": "thinner and thicker dipole layers between amorphous silica and largely crystalline hafnia", "design": {"dopant": "Mg", "codopant": "Al", "share": 50, "cations": 4}, "added_cations_1e14_per_cm2": {"Al": 1.81, "Mg": 1.81}, "method": "Learned potentials made this structure. NEP89 quenched the two films, and PET-MAD relaxed them, and then, with every mass set to 25 u, melted the middle of the stack at 5000 K, held it at 3200 K for 4.5 ps, cooled it to 1400 K in 9 ps and then to 100 K, and relaxed it. r²SCAN at 500 eV (PAW, Γ point, dipole correction) then relaxed it for up to 12 steps, towards 0.12 eV/Å. Atoms tagged 0 stayed where the potentials put them, and those tagged 2 moved as one body. The undoped stacks' and crystalline oxides' values were calculated beforehand in the DFT code, with the same PAW files. A threshold shift is the vacuum step of a blank, which is the same stack with a layer of HfO₂, less this stack's. The blank's layer has as many cations as this one. What HSE06 adds to the blank is taken from a blank with eight. No cell was tested for whether bonds still join the silica to the hafnia.", "check_against_measurements": "At this dose the method failed its check. With La, Al and Y, mean shifts from the blank were 0.165 V off, where predicting no shift gives 0.166, though the three came out in the measured order. From the stack with no layer, which wasn't the check's zero, they were 0.05 V off. The measured values were interpolated or scaled from other doses, and the other elements and quantities are unchecked at this one. Measured with Al alone, in other stacks: +40 mV for each 10¹⁴/cm² (Suarez-Segovia et al., IEEE Electron Device Letters), and +0.12 V for 0.56 nm of its oxide (Zheng et al., IEEE Transactions on Electron Devices, 2022). Measured with Mg alone, in other stacks: −0.2 V (Ritzenthaler et al., ICICDT 2015) and −0.5 V (Sato et al., VLSI Symposium 2008), both at unknown doses.", "limits": "There is no silicon channel, gate metal or fixed charge, and the layer was put at the interface by hand. The potentials have no explicit long-range electrostatics. PET-MAD's energies favour large dipoles more than r²SCAN's do, so it probably exaggerates differences between layers. The slab's free faces can set its gap. The melt's height is fixed by an assumed volume for each oxide, which the added thickness mostly repeats.", "note": "This is one small glass. Its step scatters from glass to glass by 0.6 to 1.2 V, depending on the layer, so only the mean of many is a prediction. A state's shares are as the DFT code divides it among the atoms, and another division would give other shares.", "zero_of_the_shifts": "The blank only adds HfO₂ to HfO₂, which should shift nothing, yet its vacuum step lies 0.21 ± 0.05 V from that of the stack with no layer, for an unknown cause. So the zero of these shifts is unsure by about that much, and those from the blank were mostly more negative than the measured ones. This layer's mean shift is negative from the blank and positive from the stack with no layer, so the calculation doesn't show which way it moves a threshold.", "threshold_shift_of_all_cells_V": {"mean": -0.054, "standard_error": 0.075, "cells": 126, "mean_from_the_stack_with_no_layer": 0.156}, "r2SCAN": {"vacuum_step_hafnia_less_silica_eV": -1.226, "slab_gap_eV": 4.262, "highest_filled_state_shares": {"Si": 0.03, "O": 0.95, "Hf": 0.0, "Al": 0.0, "Mg": 0.02}, "lowest_empty_state_shares": {"Si": 0.0, "O": 0.39, "Hf": 0.61, "Al": 0.0, "Mg": 0.0}, "threshold_shift_V": -0.352, "largest_force_left_eV_per_angstrom": 0.896, "dopants": {"Al": {"effective_coordination_number": 3.81, "oxygen_bond_angstrom": 1.756, "share_of_its_oxygens_on_Si": 0.43, "share_of_its_oxygens_on_Hf": 0.43}, "Mg": {"effective_coordination_number": 3.32, "oxygen_bond_angstrom": 1.992, "share_of_its_oxygens_on_Si": 0.62, "share_of_its_oxygens_on_Hf": 0.5}}, "Si_O_Si_bridges": 40, "oxygens_on_one_Si": 16, "O_O_bonds": 0}, "structure_from_the_learned_potentials": {"cell_angstrom": [10.5, 10.5, 27.0], "elements": "Si O O O O Si O Si O O O O O O O O Si O O O O Si Si O Si Si Si Si O O O O O O O O O Si O O O Si Si O O O Si O Si Si Si Si O O Si O O O O O O O Si Si O O Si Si O Si O O O O O O O Hf O O O O O O Hf Hf Hf Hf Hf Hf Hf O O Hf Hf Hf Hf Hf Hf Hf Hf Hf Hf O O O O O Hf O O O Hf O O Hf O O O O O O O O O O O O O Hf O O Hf O O O O O Hf O O O O O O Al Mg O Mg O O O Al", "tags": "000001100110010111111111100010001000000110111110011101001001010011111110221112121112121112222121111112212212211121221112221222122211222211122112111111111", "positions_angstrom": [[9.438, 1.567, 7.167], [3.667, 6.087, 7.326], [10.252, 8.343, 5.546], [7.912, 2.169, 7.32], [0.241, 3.894, 8.448], [4.342, 7.155, 12.588], [4.638, 4.363, 16.468], [0.986, 3.529, 7.074], [6.335, 0.138, 7.081], [7.128, 5.672, 11.253], [2.844, 2.524, 12.513], [3.45, 8.221, 8.849], [4.907, 9.695, 5.189], [0.113, 2.74, 13.297], [9.073, 8.654, 8.046], [5.509, 7.634, 11.586], [1.654, 6.489, 11.646], [5.189, 1.617, 11.703], [1.126, 5.502, 10.407], [4.783, 3.1, 14.048], [4.172, 0.532, 13.854], [6.272, 6.787, 10.449], [4.755, 2.905, 15.662], [1.231, 8.056, 11.604], [10.247, 5.016, 9.541], [6.342, 1.71, 7.436], [2.511, 9.424, 8.259], [1.383, 8.343, 5.75], [10.295, 10.37, 10.894], [2.467, 2.821, 7.197], [5.47, 8.047, 7.13], [5.261, 2.635, 6.62], [7.054, 3.118, 10.924], [9.355, 0.16, 6.386], [1.267, 4.969, 6.4], [10.402, 2.577, 6.311], [9.43, 6.233, 8.786], [3.481, 10.419, 5.601], [10.253, 1.352, 8.561], [1.827, 10.353, 9.35], [5.228, 6.333, 9.295], [2.72, 5.62, 6.08], [2.098, 2.123, 17.117], [9.324, 4.351, 10.673], [5.941, 1.764, 9.02], [4.885, 6.273, 13.811], [1.357, 6.024, 14.667], [7.583, 8.795, 5.801], [6.082, 9.27, 6.266], [5.599, 2.563, 10.406], [4.273, 1.923, 13.002], [8.805, 7.653, 9.254], [2.229, 6.995, 5.316], [1.179, 2.018, 10.72], [9.071, 9.065, 6.457], [2.196, 9.582, 5.031], [2.433, 5.133, 15.467], [1.453, 8.596, 7.356], [3.56, 4.339, 5.413], [7.238, 7.708, 9.548], [3.37, 10.364, 7.241], [9.438, 7.962, 10.685], [4.518, 7.212, 8.138], [3.714, 2.834, 6.1], [9.733, 8.999, 13.112], [10.391, 5.681, 15.334], [10.318, 8.915, 11.629], [7.942, 4.291, 11.542], [1.185, 5.841, 13.067], [0.596, 0.8, 9.827], [4.404, 3.578, 10.17], [3.457, 1.497, 5.17], [0.258, 9.846, 19.943], [3.762, 2.072, 20.151], [6.937, 5.246, 15.7], [6.359, 6.574, 17.736], [5.472, 8.927, 18.353], [7.261, 0.599, 21.531], [9.122, 0.899, 17.995], [7.257, 9.845, 19.944], [8.889, 3.576, 15.798], [3.259, 6.336, 11.646], [0.691, 2.45, 16.421], [5.509, 7.006, 21.962], [7.382, 4.874, 17.768], [3.76, 0.598, 21.53], [5.66, 10.236, 15.094], [7.233, 8.422, 17.446], [2.396, 9.426, 14.353], [2.009, 8.437, 20.427], [9.01, 3.19, 20.447], [9.008, 4.564, 21.916], [2.011, 1.749, 21.967], [8.782, 9.704, 14.7], [5.51, 8.436, 20.427], [0.188, 10.322, 17.945], [10.42, 4.227, 17.22], [7.874, 1.879, 16.848], [5.346, 6.36, 15.729], [2.986, 5.251, 17.454], [3.572, 9.019, 17.771], [7.259, 5.856, 21.541], [3.759, 5.856, 21.541], [1.144, 5.914, 17.619], [9.009, 7.005, 21.962], [5.508, 9.81, 21.894], [6.519, 3.073, 17.821], [2.007, 4.564, 21.916], [5.51, 3.188, 20.448], [3.622, 9.749, 15.961], [3.39, 2.177, 16.175], [1.676, 8.546, 18.235], [0.259, 5.855, 21.54], [1.428, 0.168, 13.274], [3.757, 4.596, 19.962], [0.26, 0.599, 21.53], [8.601, 7.863, 15.732], [2.059, 0.688, 17.864], [8.696, 1.252, 14.887], [0.258, 4.597, 19.96], [5.509, 4.564, 21.915], [7.26, 4.598, 19.961], [7.017, 9.827, 13.812], [0.26, 2.074, 20.151], [9.012, 9.809, 21.895], [2.008, 7.005, 21.96], [2.11, 3.418, 18.18], [3.76, 7.32, 20.145], [0.258, 7.319, 20.143], [9.01, 8.435, 20.427], [3.787, 7.033, 17.135], [5.888, 8.281, 15.765], [2.011, 3.188, 20.447], [9.01, 1.748, 21.969], [7.259, 7.319, 20.144], [7.261, 2.074, 20.152], [8.994, 3.417, 18.313], [7.318, 10.259, 16.489], [10.367, 7.448, 16.797], [5.512, 1.748, 21.969], [2.01, 9.811, 21.895], [9.121, 5.892, 17.518], [9.222, 8.542, 18.221], [3.755, 9.844, 19.942], [8.284, 4.112, 13.151], [9.19, 2.785, 14.174], [2.637, 3.469, 10.746], [3.584, 8.424, 13.229], [8.53, 5.4, 14.726], [0.087, 9.534, 16.094], [1.486, 7.618, 15.085], [5.912, 1.732, 15.813], [1.252, 1.749, 12.565]]}, "structure_after_r2SCAN": {"cell_angstrom": [10.5, 10.5, 27.0], "elements": "Si O O O O Si O Si O O O O O O O O Si O O O O Si Si O Si Si Si Si O O O O O O O O O Si O O O Si Si O O O Si O Si Si Si Si O O Si O O O O O O O Si Si O O Si Si O Si O O O O O O O Hf O O O O O O Hf Hf Hf Hf Hf Hf Hf O O Hf Hf Hf Hf Hf Hf Hf Hf Hf Hf O O O O O Hf O O O Hf O O Hf O O O O O O O O O O O O O Hf O O Hf O O O O O Hf O O O O O O Al Mg O Mg O O O Al", "tags": "000001100110010111111111100010001000000110111110011101001001010011111110221112121112121112222121111112212212211121221112221222122211222211122112111111111", "positions_angstrom": [[9.438, 1.567, 7.167], [3.667, 6.087, 7.326], [10.252, 8.343, 5.546], [7.912, 2.169, 7.32], [0.241, 3.894, 8.448], [4.227, 7.265, 12.418], [4.442, 4.388, 16.413], [0.986, 3.529, 7.074], [6.335, 0.138, 7.081], [7.16, 5.899, 11.288], [2.873, 2.744, 12.424], [3.45, 8.221, 8.849], [4.907, 9.695, 5.189], [0.074, 2.843, 13.201], [9.073, 8.654, 8.046], [5.409, 7.828, 11.469], [1.642, 6.519, 11.472], [5.29, 2.029, 11.639], [1.155, 5.508, 10.255], [4.832, 3.191, 14.081], [4.236, 0.674, 13.505], [6.244, 6.93, 10.425], [4.726, 2.851, 15.684], [1.24, 8.089, 11.387], [10.248, 5.026, 9.504], [6.342, 1.71, 7.436], [2.511, 9.424, 8.259], [1.383, 8.343, 5.75], [10.252, 10.368, 10.802], [2.467, 2.821, 7.197], [5.47, 8.047, 7.13], [5.261, 2.635, 6.62], [6.991, 3.464, 10.538], [9.355, 0.16, 6.386], [1.267, 4.969, 6.4], [10.402, 2.577, 6.311], [9.43, 6.233, 8.786], [3.481, 10.419, 5.601], [10.253, 1.352, 8.561], [1.846, 10.367, 9.35], [5.257, 6.344, 9.282], [2.72, 5.62, 6.08], [1.922, 2.092, 16.845], [9.335, 4.44, 10.671], [5.924, 1.758, 9.002], [4.803, 6.241, 13.492], [1.218, 5.907, 14.471], [7.583, 8.795, 5.801], [6.082, 9.27, 6.266], [5.556, 2.774, 10.22], [4.319, 2.156, 12.912], [8.776, 7.648, 9.234], [2.229, 6.995, 5.316], [1.185, 2.058, 10.67], [9.071, 9.065, 6.457], [2.196, 9.582, 5.031], [2.385, 5.138, 15.247], [1.453, 8.596, 7.356], [3.56, 4.339, 5.413], [7.208, 7.8, 9.474], [3.37, 10.364, 7.241], [9.362, 7.934, 10.697], [4.518, 7.212, 8.138], [3.714, 2.834, 6.1], [9.925, 8.981, 13.04], [10.264, 5.438, 15.065], [10.328, 8.916, 11.502], [7.884, 4.439, 11.398], [1.136, 5.85, 12.858], [0.614, 0.815, 9.81], [4.292, 3.652, 9.849], [3.457, 1.497, 5.17], [-0.019, 9.857, 19.582], [3.485, 2.083, 19.79], [6.733, 5.254, 15.361], [6.151, 6.516, 17.423], [5.232, 8.937, 17.983], [6.984, 0.611, 21.171], [8.886, 0.847, 17.668], [6.98, 9.857, 19.584], [8.64, 3.484, 15.58], [3.235, 6.413, 11.426], [0.493, 2.339, 16.147], [5.232, 7.018, 21.602], [7.178, 4.82, 17.353], [3.483, 0.609, 21.17], [5.451, 10.123, 14.668], [6.97, 8.347, 17.101], [1.939, 9.344, 14.179], [1.732, 8.448, 20.067], [8.732, 3.201, 20.086], [8.73, 4.575, 21.556], [1.733, 1.761, 21.606], [8.592, 9.654, 14.405], [5.232, 8.448, 20.066], [-0.011, 10.334, 17.584], [10.234, 4.154, 16.975], [7.674, 1.748, 16.448], [5.057, 6.254, 15.42], [2.832, 5.29, 17.332], [3.322, 9.042, 17.413], [6.981, 5.867, 21.181], [3.481, 5.868, 21.18], [0.948, 5.856, 17.348], [8.731, 7.016, 21.602], [5.23, 9.822, 21.533], [6.224, 3.002, 17.31], [1.73, 4.575, 21.555], [5.233, 3.2, 20.087], [3.326, 9.757, 15.609], [3.269, 2.188, 16.014], [1.406, 8.539, 17.877], [-0.018, 5.867, 21.18], [1.462, 0.322, 13.126], [3.48, 4.608, 19.601], [-0.017, 0.611, 21.17], [8.504, 7.725, 15.346], [1.878, 0.666, 17.609], [8.514, 1.229, 14.502], [-0.019, 4.609, 19.6], [5.232, 4.576, 21.555], [6.982, 4.609, 19.6], [6.901, 9.675, 13.444], [-0.018, 2.086, 19.791], [8.735, 9.82, 21.534], [1.731, 7.017, 21.6], [1.82, 3.409, 17.878], [3.482, 7.331, 19.785], [-0.019, 7.33, 19.783], [8.732, 8.446, 20.067], [3.557, 7.057, 16.857], [5.655, 8.178, 15.442], [1.734, 3.2, 20.086], [8.733, 1.76, 21.608], [6.982, 7.33, 19.784], [6.984, 2.085, 19.792], [8.706, 3.374, 17.998], [7.227, 10.105, 16.053], [10.199, 7.378, 16.572], [5.235, 1.76, 21.609], [1.733, 9.822, 21.535], [8.922, 5.824, 17.196], [8.983, 8.53, 17.86], [3.477, 9.856, 19.582], [8.152, 4.136, 12.976], [9.066, 2.83, 13.937], [2.598, 3.546, 10.589], [3.411, 8.423, 13.179], [8.359, 5.603, 14.467], [-0.025, 9.562, 15.735], [1.203, 7.484, 14.931], [5.687, 1.462, 15.634], [1.291, 1.923, 12.512]]}, "run_times": ["melt and quench of 2 cells with the learned potential PET-MAD, 64 runs (153 atoms): 1,910 to 5,342 s each on 4 vCPUs (AMD EPYC, Intel Xeon).", "r²SCAN relaxation, 128 runs (153 atoms): 105 to 599 s each on 16 vCPUs (AMD EPYC, Intel Xeon).", "HSE06 single point, 3 runs (153 atoms): 315 to 392 s each on 16 vCPUs (AMD EPYC)."]}